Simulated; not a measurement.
{"formula": "Ta5In", "space_group": "Cmmm", "property": "orbital make-up of the electronic states", "method": {"name": "r²SCAN, with Löwdin's projections of the states", "program": "our DFT code", "known_error": "In our tests on 61 crystals, our DFT code and VASP agreed within 0.05 eV on a centre and 1 point on a share nine times in ten, but another choice of orbitals often changes a share by 10 to 60% of itself, and typically moves a centre by 0.1 eV, or by 0.3 for an early metal's d and 0.7 for a metal's p."}, "notes": ["Our DFT code projects the states on free atoms' orbitals, made orthogonal by Löwdin's method, and our own script averages over energy, so counts and shares are approximate.", "A shell's centre is the mean energy of the middle 80% of its filled states, over all its element's atoms, and its marks are the means around their 10% and 90% points. Its count includes its share of the bonds, so a formally empty shell has one too.", "Energies are from the Fermi level, and states are counted down to −17 eV. A shell may have gaps between its marks, so its centre is a mean and needn't be a level. Weight in a distant band can pull a mark far out, and the centre too.", "Densities of states are of both spins, and are converged to about 5%, except beside narrow peaks and in dips. Those at the Fermi level are averaged over about 0.1 eV, so beside a steep edge they take in its tail.", "The rest of the states lies in shells that aren't named, such as most elements' outer s, or in no orbital, as between the atoms. Most metals' empty p shells aren't projected on, so their neighbours' counts and shares take in part of that weight.", "These states are calculated without spin–orbit coupling, which would split In 5p and Ta 5d."], "structure": {"cell": {"a": 4.698, "b": 13.771, "c": 3.424}, "sites": [["Ta", "2a", 0, 0, 0], ["Ta", "4i", 0, 0.3238, 0], ["Ta", "4j", 0, 0.1627, 0.5], ["In", "2c", 0.5, 0, 0.5]], "relaxed_in": "r²SCAN", "starting_structure": "a calculated one from the Alexandria database"}, "values": {"filled_shells": {"Ta 5d": {"electrons_per_atom": 4.0, "centre_eV": -1.85, "lower_mark_eV": -4.0, "upper_mark_eV": -0.4}, "In 5s": {"electrons_per_atom": 1.0, "centre_eV": -6.67, "lower_mark_eV": -8.5, "upper_mark_eV": -3.4}, "In 5p": {"electrons_per_atom": 2.5, "centre_eV": -2.94, "lower_mark_eV": -6.1, "upper_mark_eV": -0.7}}, "states_at_the_fermi_level_per_eV_per_atom": 0.87, "mean_states_per_eV_per_atom_in_ranges_from_the_fermi_level": {"−1.5 to 0 eV": 1.23, "−0.3 to 0 eV": 0.83, "0 to 0.3 eV": 0.68, "0 to 1.5 eV": 0.57}, "shares_at_the_fermi_level_percent": {"Ta 5d": 84, "In 5p": 4, "the rest": 12}, "states_at_the_fermi_level_per_eV_per_atom_of_its_element": {"Ta 5d": 0.87, "In 5s": 0.02, "In 5p": 0.2}}, "ground_state": {"method": "r²SCAN", "program": "our DFT code", "energy_above_hull_meV_per_atom": 31, "magnetic_order": "none"}, "notes_on_the_results": {"notes": ["Within 1.5 eV of the Fermi level the density of states, per eV and atom and averaged over about 0.1 eV, is highest (1.58) at −1.35 eV. It stays above half of that from −2.12 to +0.08 eV, which reaches beyond those 1.5 eV. Within 1.5 eV of the Fermi level it is lowest (0.42) at +1.20 eV."]}, "run_times": {"this_property": ["Our DFT code, r²SCAN single point with density of states (6 atoms, 640 k-points, 4,275-point k-mesh for the density of states): 21 s on 16 vCPUs (AMD EPYC)."]}}